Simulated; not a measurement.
{"formula": "Ca3AgZn2", "space_group": "P4/mmm", "property": "optical response and colour of a metal", "method": {"name": "r²SCAN", "program": "dft", "known_error": "In our tests on 21 metals, its reflectance near 633 nm missed the measured one by 4 percentage points in the median, but by 19 to 28 in copper, TiN and AuAl₂, and in an earlier test by 38 in VN."}, "notes": ["The spectrum is that of independent particles, without local fields or spin–orbit coupling. The free electrons' damping isn't calculated, but taken as 0.1 eV. The transitions between bands are smeared by 0.1 eV, and their lifetimes, which would smooth peaks and dips, are left out.", "A reflectance is a flat surface's at normal incidence, and the colour is that of its mirror reflection in daylight. They and ε are means over polarisations. The film is free-standing and has that mean ε, and the sunlight is AM1.5G. The sphere is far smaller than the wavelength, and a value for a range is a mean over photon energy. The dip is the lowest clear local minimum from 390 to 750 nm, and its place is only rough.", "The lowest plasmon is taken as the first energy at which ε₁ rises through zero with an ε₂ under 2, or under 5 if that zero is sharp. The strongest peak of energy loss can lie far higher."], "values": {"unscreened_plasma_energy_of_free_electrons_eV": 5.84, "polarisation_of_plasmon_and_onset": "none, as they are those of the mean ε", "lowest_plasmon_eV": 7.13, "interband_onset_eV": null, "reflectance_percent": {"450 nm": 53, "550 nm": 41, "633 nm": 59, "650 nm": 66}, "permittivity_at_633_nm": {"ε1": -4.6, "ε2": 4.5}, "dip_in_reflectance": {"wavelength_nm": 540, "reflectance_percent": 41}, "interband_ε2": {"0.5 eV": 38, "0.75 eV": 22, "1 eV": 9.3, "1.25 eV": 6.1, "1.5 eV": 4.1, "2 eV": 4.5, "3 eV": 5.6, "5 eV": 3.6}, "plasmonic_quality_−ε1/ε2_at_633_nm": 1.0, "colour_CIELAB": {"L*": 74, "a*": 11, "b*": -5, "C*": 12}, "sunlight_absorbed_by_an_opaque_piece_percent": 28, "daylight_through_a_10_nm_film_percent": 51, "width_of_hyperbolic_range_eV": 0.0, "absorption_of_a_small_sphere_in_water_um2_per_um3": {"400 to 700 nm": 39, "700 to 1350 nm": 4.2}, "mean_interband_ε2_from_800_to_2500_nm": 14}, "structure": {"cell": {"a": 3.662, "c": 11.009}, "sites": [["Ca", "1a", 0, 0, 0], ["Ca", "2g", 0, 0, 0.3296], ["Ag", "1d", 0.5, 0.5, 0.5], ["Zn", "2h", 0.5, 0.5, 0.1637]], "relaxed_in": "r²SCAN", "starting_structure": "a calculated one from the Alexandria database"}, "ground_state": {"method": "r²SCAN", "program": "dft", "energy_above_hull_meV_per_atom": 33, "magnetic_order": "none"}, "notes_on_the_results": {"notes": ["The free electrons' plasma energy is 5.84 eV (5.9 across c and 5.8 along c). With the transitions between bands, the lowest plasmon lies at 7.13 eV, where the mean ε₁ rises through zero and ε₂, with the free electrons' part, is 1.9. By axis, the lowest plasmons are: 7.14 eV across c and 7.11 eV along c.", "Up to 8 eV, the mean ε₂ of the transitions between bands has local peaks of 8.9 at 2.5 eV, 4.9 at 4.6 eV and 2.8 at 7.5 eV. It is already over 1 at 0.3 eV, the lowest energy that is looked at, so no onset is given. A clear window, in which it stays under 1 just above the plasmon, is looked for only where the plasmon lies under 5 eV.", "At 633 nm, depending on the polarisation, it reflects 60% across c and 57% along c, a contrast of 3 points.", "Between 0.5 and 5 eV, a small sphere of it in water absorbs with its most prominent peak at 3.60 eV, where its cross-section for each volume is 89 μm² per μm³ and ε is −2.3 + 3.8i for the polarisation that absorbs most. By 5 eV that cross-section has risen further, to 121. The sphere's plasmon needs ε₁ near −3.5 and a small ε₂.", "From 7.30 eV to 7.45 eV, ε₁ is negative for one polarisation and positive for another. But to count as hyperbolic it has to be larger in size than ε₂ in both, and no such range is 0.05 eV wide. Within that stretch it comes nearest at 7.36 eV, where ε is 0.36 + 2.5i across c and −0.40 + 2.8i along c."]}, "run_times": {"this_property": ["r²SCAN single point with independent-particle optics (6 atoms, 392 k-points, 96 bands, k·p interpolation between the k-points): 77 s on 4 vCPUs (AMD EPYC)."]}}